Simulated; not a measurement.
{"formula": "Pd3CrSe4", "space_group": "P-43m", "property": "plasma frequency and Fermi velocity", "method": {"name": "r²SCAN", "program": "The DFT code and BoltzTraP2 26.3.1", "known_error": "In our tests on 28 metals, its plasma frequencies missed the measured ones by 13% in the median and were mostly too high, most of all in the magnets Fe and FeSn, at 1.7 and 2.6 times the measured."}, "notes": ["BoltzTraP2 interpolated the bands from 328 irreducible k-points. The sums over the Fermi surface are at 300 K, without spin–orbit coupling. The plasma frequency is Drude's, unscreened. All electrons are taken to have one mean free path λ, which isn't calculated. Correlations that make electrons heavier are left out.", "These are the figures of the magnetic order that is given, and can change much with that order.", "The remaining notes are on the crystal's structure and ground state.", "Without a U, r²SCAN can turn an insulating sulfide or selenide with moments into a metal, as r²SCAN did GaV₄S₈ in our tests, though most such metals had no gap in HSE06 either."], "caution": "The crystal's structure or ground state is in some doubt; see the notes after the results.", "values": {"plasma_frequency_eV": 2.44, "rms_fermi_velocity_1e5_m_per_s": 2.55, "resistivity_times_mean_free_path_1e-16_ohm_m2": 24.2}, "structure": {"cell": {"a": 5.796}, "sites": [["Pd", "3c", 0, 0.5, 0.5], ["Cr", "1b", 0.5, 0.5, 0.5], ["Se", "4e", 0.2683, 0.2683, 0.2683]], "relaxed_in": "r²SCAN", "starting_structure": "a calculated one from the Alexandria database"}, "ground_state": {"method": "r²SCAN", "program": "dft", "energy_above_hull_meV_per_atom": 207, "magnetic_order": "antiferromagnetic", "kind_of_order_is_decided_in_this_method": false}, "notes_on_the_results": {"notes": ["On their own k-mesh, these sums have 0.86 states per eV and atom at the Fermi level.", "The remaining notes are on the crystal's structure and ground state.", "The magnetic order is undecided, since the lowest states are too close to rank with confidence. Only some starts reach its moments, and DFT often gives such a metal moments that the real one lacks, so this one's may not be real."]}, "run_times": {"this_property": ["r²SCAN single point with band energies, 9 runs (16 atoms, 6×6×6 k-mesh, spin-polarised): from 32 s (bands at 16 k-points) to 3.2 min (bands at 320 k-points) on 16 vCPUs (AMD EPYC), summing to 18 min.", "BoltzTraP2, band interpolation and Boltzmann transport, 5 runs (16 atoms, 12 bands): from 4 s (16 irreducible k-points) to 9 s (328 irreducible k-points) on 4 vCPUs (AMD EPYC), summing to 25 s.", "Together these used 4.9 vCPU-hours."]}}